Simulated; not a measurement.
{"formula": "TiPd4Au5", "space_group": "P-1", "property": "orbital make-up of the electronic states", "method": {"name": "r²SCAN, with Löwdin's projections of the states", "program": "our DFT code", "known_error": "In our tests on 61 crystals, our DFT code and VASP agreed within 0.05 eV on a centre and 1 point on a share nine times in ten, but another choice of orbitals often changes a share by 10 to 60% of itself, and typically moves a centre by 0.1 eV, or by 0.3 for an early metal's d and 0.7 for a metal's p."}, "notes": ["Our DFT code projects the states on free atoms' orbitals, made orthogonal by Löwdin's method, and our own script averages over energy, so counts and shares are approximate.", "A shell's centre is the mean energy of the middle 80% of its filled states, over all its element's atoms, and its marks are the means around their 10% and 90% points. Its count includes its share of the bonds, so a formally empty shell has one too.", "Energies are from the Fermi level, and states are counted down to −12 eV, or −17 for Ti 3d. A shell may have gaps between its marks, so its centre is a mean and needn't be a level. Weight in a distant band can pull a mark far out, and the centre too.", "Densities of states are of both spins, and are converged to about 5%, except beside narrow peaks and in dips. Those at the Fermi level are averaged over about 0.1 eV, so beside a steep edge they take in its tail.", "The rest of the states lies in shells that aren't named, such as most elements' outer s, or in no orbital, as between the atoms. Most metals' empty p shells aren't projected on, so their neighbours' counts and shares take in part of that weight.", "These states are calculated without spin–orbit coupling, which would split Au 5d."], "values": {"filled_shells": {"Ti 3d": {"electrons_per_atom": 2.6, "centre_eV": -2.61, "lower_mark_eV": -5.7, "upper_mark_eV": -0.2}, "Pd 4d": {"electrons_per_atom": 9.4, "centre_eV": -2.66, "lower_mark_eV": -5.2, "upper_mark_eV": -1.1}, "Au 5d": {"electrons_per_atom": 9.7, "centre_eV": -4.49, "lower_mark_eV": -6.2, "upper_mark_eV": -2.0}}, "states_at_the_fermi_level_per_eV_per_atom": 0.5, "mean_states_per_eV_per_atom_in_ranges_from_the_fermi_level": {"−1.5 to 0 eV": 0.83, "−0.3 to 0 eV": 0.42, "0 to 0.3 eV": 0.51, "0 to 1.5 eV": 0.66}, "shares_at_the_fermi_level_percent": {"Ti 3d": 35, "Pd 4d": 22, "Au 5d": 13, "the rest": 30}, "states_at_the_fermi_level_per_eV_per_atom_of_its_element": {"Ti 3d": 1.72, "Pd 4d": 0.28, "Au 5d": 0.13}}, "structure": {"cell": {"a": 4.878, "b": 5.712, "c": 6.318, "alpha": 76.24, "beta": 75.33, "gamma": 75.19}, "sites": [["Ti", "1a", 0, 0, 0], ["Pd", "2i", 0.1956, 0.2876, 0.6129], ["Pd", "2i", 0.3918, 0.0986, 0.1958], ["Au", "1c", 0, 0.5, 0], ["Au", "2i", 0.2052, 0.801, 0.6034], ["Au", "2i", 0.3916, 0.6075, 0.2001]], "relaxed_in": "r²SCAN", "starting_structure": "a calculated one from the Alexandria database"}, "ground_state": {"method": "r²SCAN", "program": "our DFT code", "energy_above_hull_meV_per_atom": 36, "magnetic_order": "none"}, "notes_on_the_results": {"notes": ["Within 1.5 eV of the Fermi level the density of states, per eV and atom and averaged over about 0.1 eV, is highest (1.52) at the lower end of that range. Within 1.5 eV of the Fermi level it is lowest (0.35) at the upper end of that range."]}, "run_times": {"this_property": ["Our DFT code, r²SCAN single point with density of states (10 atoms, 336 k-points, 1,848-point k-mesh for the density of states): 80 s on 16 vCPUs (AMD EPYC)."]}}